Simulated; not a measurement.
{"formula": "Na4UO2(CO3)3", "space_group": "Cc", "property": "a calculation that gave no result", "of": {"calculation": "a switching path"}, "method": {"name": "a switching path, for the crystal as relaxed in r²SCAN", "program": "The DFT code for the ground state"}, "notes": ["The remaining notes are on the crystal's structure and ground state.", "Where empty 5f levels set the gap, that in r²SCAN can be far narrower than a hybrid functional's, and we haven't tested it against measurement.", "With spin–orbit coupling a gap in r²SCAN is usually too narrow, so it needn't be nearer the real one than the gap without."], "structure": {"cell": {"a": 9.26, "b": 16.042, "c": 6.42, "beta": 92.13}, "sites": [["Na", "4a", 0, 0.0039, 0], ["Na", "4a", 0.0886, 0.2186, 0.7919], ["Na", "4a", 0.1312, 0.4364, 0.7944], ["Na", "4a", 0.285, 0.1518, 0.2121], ["U", "4a", 0.0022, 0.3338, 0.2567], ["C", "4a", 0.2942, 0.036, 0.7953], ["C", "4a", 0.3011, 0.3729, 0.2201], ["C", "4a", 0.41, 0.3357, 0.7376], ["O", "4a", 0.0418, 0.1878, 0.2004], ["O", "4a", 0.1981, 0.4283, 0.1948], ["O", "4a", 0.2, 0.0199, 0.2931], ["O", "4a", 0.2548, 0.2973, 0.243], ["O", "4a", 0.2646, 0.1145, 0.8297], ["O", "4a", 0.3239, 0.2748, 0.7812], ["O", "4a", 0.3717, 0.4105, 0.7323], ["O", "4a", 0.4323, 0.3918, 0.2236], ["O", "4a", 0.4293, 0.0218, 0.7613], ["O", "4a", 0.4738, 0.1639, 0.473], ["O", "4a", 0.5304, 0.1679, 0.0407]], "relaxed_in": "r²SCAN", "starting_structure": "a measured one from the Crystallography Open Database"}, "ground_state": {"method": "r²SCAN", "program": "dft", "energy_above_hull_meV_per_atom": 0, "magnetic_order": "none"}, "notes_on_the_results": {"notes": ["The polarisation would be the change from a reference, a non-polar structure halfway to the reversed crystal, and each one that DFT was given couldn't be relaxed, or changed too far as it relaxed. The search found only far references, which take a large shear, or a shift of over 1.2 Å for some atom or 0.56 Å as a root mean square. A real crystal may well not switch by so long a route. Of six far references that were found, DFT was given only the nearest two."]}, "run_times": {"this_calculation": ["r²SCAN relaxation, unconverged, 2 runs (38 atoms, 24 k-points, 40 steps): 5.2 to 16 min each on 16 vCPUs.", "r²SCAN relaxation, 4 runs (38 atoms): from 13 s (20 k-points, 2 steps) to 4.5 min (3×3×3 k-mesh, 24 steps) on 16 vCPUs, summing to 8.3 min.", "r²SCAN single point, 2 runs (38 atoms): 22 s (84 k-points) and 32 s (80 k-points) on 16 vCPUs.", "Together these used 8.0 vCPU-hours."]}}